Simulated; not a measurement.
{"material": "amorphous Nb₀.₆Al₀.₄O₂.₁ on GaN", "family": "amorphous insulators on GaN and silicon carbide", "design": {"channel": "GaN", "host": "Nb", "guest": "Al", "share": 0.4, "nitrogen": 0}, "what": "one periodic stack of amorphous Nb₀.₆Al₀.₄O₂.₁ and GaN(0001), with two interfaces", "formula": "Al14Ga120Nb22H18N120O85", "method": "Quenched from the melt with the learned potential PET-MAD, and partly relaxed in r²SCAN with the channel's inner planes held. The barriers use this stack's line-up, HSE06 edges for the channel, and dielectric-dependent PBE0 edges for the vibrating glass. The channel is two mirrored halves, whose backs are capped with hydrogen and face each other across a gap.", "check_against_measurements": {"summary": "Barriers for holes were compared with 18 photoemission values from three groups, mostly of simple oxides on GaN. A change of insulator within one group's values was 0.63 eV off, against 1.03 eV for predicting no change, but among the metal oxides alone it was hardly better than predicting no change. Barriers for electrons failed the same check (1.6 eV off, no better than no change), and oxynitrides, the interface's own dipole and the other properties are unchecked.", "properties": {"barrier for holes": {"bar": "missed, with an error in a change of 0.63 eV, where 0.5 was allowed and predicting no change gives 1.03", "least_change_taken_as_resolved": "0.65 eV"}}, "failed": {"barrier for electrons": "an error in a change of 1.63 eV, against a bar of 0.50 and 1.60 for predicting no change"}}, "known_limit": "Against 12 measured cases on GaN and SiC, ten of this method's conduction edges were within about 0.8 eV, as often high as low. MgO's was about 3 eV too low, and that of an oxide of Al and Ti 1.5 eV too high. So a change in the barrier for electrons between insulators was no better than predicting none.", "caveats": ["By our own rule, a cell is partly crystallised if its cations' strongest Bragg peak is over half a perfect crystal's. Glassy ones have 0.15 to 0.4 of it, and some lie between.", "The hybrid's gaps of these glasses can miss those of real films by about 2 eV either way. Silica's is 9.9 eV against a measured 8.9 (Afanas'ev and Stesmans, 2000), and MgO's barriers on GaN are 2.3 eV for holes and 0.1 for electrons, against a measured 1.2 and 2.8 (Supardan and colleagues, 2019)."], "quench_ps": 13.8, "partly_crystallised": false, "strongest_bragg_peak_of_the_cations": 0.227, "barriers_ev": {"electrons": 1.288, "holes": 1.185}, "r2scan_gap_at_one_k_point_ev": 1.85, "largest_force_left_ev_angstrom": 0.179, "structure_from_learned_potential": {"lattice_angstrom": [[9.567, 5.524, 0.0], [-9.567, 5.524, 0.0], [0.0, 0.0, 47.018]], "sites_fractional": [["Ga", 0.9929, 0.4939, 0.5951], ["Ga", 0.153, 0.8267, 0.5974], ["Ga", 0.9947, 0.9967, 0.5958], ["Ga", 0.161, 0.3268, 0.5972], ["Ga", 0.3284, 0.6676, 0.5948], ["Ga", 0.3269, 0.1609, 0.5967], ["Ga", 0.4982, 0.4969, 0.5967], ["Ga", 0.6563, 0.8263, 0.5995], ["Ga", 0.4927, 0.9985, 0.5949], ["Ga", 0.6608, 0.3281, 0.5967], ["Ga", 0.8255, 0.6631, 0.5968], ["Ga", 0.8294, 0.1658, 0.5966], ["N", 0.1587, 0.6637, 0.5824], ["N", 0.3202, 0.9918, 0.583], ["N", 0.1624, 0.1635, 0.5825], ["N", 0.3291, 0.4975, 0.5847], ["N", 0.4968, 0.8331, 0.583], ["N", 0.4937, 0.3274, 0.583], ["N", 0.6608, 0.6659, 0.5829], ["N", 0.8242, 0.9946, 0.5848], ["N", 0.6633, 0.1645, 0.5825], ["N", 0.8269, 0.4961, 0.5833], ["N", 0.9913, 0.8284, 0.5824], ["N", 0.9981, 0.3301, 0.5824], ["Ga", 0.1655, 0.6669, 0.5412], ["Ga", 0.3308, 0.9988, 0.5415], ["Ga", 0.1664, 0.1663, 0.5414], ["Ga", 0.3328, 0.4992, 0.542], ["Ga", 0.5008, 0.8337, 0.5415], ["Ga", 0.4993, 0.3324, 0.5416], ["Ga", 0.6663, 0.6673, 0.5418], ["Ga", 0.8315, 0.9988, 0.5423], ["Ga", 0.6668, 0.167, 0.5413], ["Ga", 0.8323, 0.4997, 0.5416], ["Ga", 0.9992, 0.8325, 0.5414], ["Ga", 0.0002, 0.3328, 0.5413], ["N", 0.0, 0.5, 0.5279], ["N", 0.1667, 0.8333, 0.5279], ["N", 0.0, 0.0, 0.5279], ["N", 0.1667, 0.3333, 0.5279], ["N", 0.3333, 0.6667, 0.5279], ["N", 0.3333, 0.1667, 0.5279], ["N", 0.5, 0.5, 0.5279], ["N", 0.6667, 0.8333, 0.5279], ["N", 0.5, 0.0, 0.5279], ["N", 0.6667, 0.3333, 0.5279], ["N", 0.8333, 0.6667, 0.5279], ["N", 0.8333, 0.1667, 0.5279], ["Ga", 0.0, 0.5, 0.4863], ["Ga", 0.1667, 0.8333, 0.4863], ["Ga", 0.0, 0.0, 0.4863], ["Ga", 0.1667, 0.3333, 0.4863], ["Ga", 0.3333, 0.6667, 0.4863], ["Ga", 0.3333, 0.1667, 0.4863], ["Ga", 0.5, 0.5, 0.4863], ["Ga", 0.6667, 0.8333, 0.4863], ["Ga", 0.5, 0.0, 0.4863], ["Ga", 0.6667, 0.3333, 0.4863], ["Ga", 0.8333, 0.6667, 0.4863], ["Ga", 0.8333, 0.1667, 0.4863], ["N", 0.1667, 0.6667, 0.4727], ["N", 0.3333, 1.0, 0.4727], ["N", 0.1667, 0.1667, 0.4727], ["N", 0.3333, 0.5, 0.4727], ["N", 0.5, 0.8333, 0.4727], ["N", 0.5, 0.3333, 0.4727], ["N", 0.6667, 0.6667, 0.4727], ["N", 0.8333, 1.0, 0.4727], ["N", 0.6667, 0.1667, 0.4727], ["N", 0.8333, 0.5, 0.4727], ["N", 0.0, 0.8333, 0.4727], ["N", 1.0, 0.3333, 0.4727], ["Ga", 0.1667, 0.6667, 0.431], ["Ga", 0.3333, 1.0, 0.431], ["Ga", 0.1667, 0.1667, 0.431], ["Ga", 0.3333, 0.5, 0.431], ["Ga", 0.5, 0.8333, 0.431], ["Ga", 0.5, 0.3333, 0.431], ["Ga", 0.6667, 0.6667, 0.431], ["Ga", 0.8333, 1.0, 0.431], ["Ga", 0.6667, 0.1667, 0.431], ["Ga", 0.8333, 0.5, 0.431], ["Ga", 0.0, 0.8333, 0.431], ["Ga", 1.0, 0.3333, 0.431], ["N", 0.0, 0.5, 0.4174], ["N", 0.1667, 0.8333, 0.4174], ["N", 0.0, 0.0, 0.4174], ["N", 0.1667, 0.3333, 0.4174], ["N", 0.3333, 0.6667, 0.4174], ["N", 0.3333, 0.1667, 0.4174], ["N", 0.5, 0.5, 0.4174], ["N", 0.6667, 0.8333, 0.4174], ["N", 0.5, 0.0, 0.4174], ["N", 0.6667, 0.3333, 0.4174], ["N", 0.8333, 0.6667, 0.4174], ["N", 0.8333, 0.1667, 0.4174], ["Ga", 0.0, 0.5, 0.3758], ["Ga", 0.1667, 0.8333, 0.3758], ["Ga", 0.0, 0.0, 0.3758], ["Ga", 0.1667, 0.3333, 0.3758], ["Ga", 0.3333, 0.6667, 0.3758], ["Ga", 0.3333, 0.1667, 0.3758], ["Ga", 0.5, 0.5, 0.3758], ["Ga", 0.6667, 0.8333, 0.3758], ["Ga", 0.5, 0.0, 0.3758], ["Ga", 0.6667, 0.3333, 0.3758], ["Ga", 0.8333, 0.6667, 0.3758], ["Ga", 0.8333, 0.1667, 0.3758], ["N", 0.1667, 0.6667, 0.3622], ["N", 0.3333, 1.0, 0.3622], ["N", 0.1667, 0.1667, 0.3622], ["N", 0.3333, 0.5, 0.3622], ["N", 0.5, 0.8333, 0.3622], ["N", 0.5, 0.3333, 0.3622], ["N", 0.6667, 0.6667, 0.3622], ["N", 0.8333, 1.0, 0.3622], ["N", 0.6667, 0.1667, 0.3622], ["N", 0.8333, 0.5, 0.3622], ["N", 0.0, 0.8333, 0.3622], ["N", 1.0, 0.3333, 0.3622], ["H", 0.3333, 1.0, 0.3405], ["H", 0.1667, 0.1667, 0.3405], ["H", 0.3333, 0.5, 0.3405], ["H", 0.5, 0.8333, 0.3405], ["H", 0.6667, 0.6667, 0.3405], ["H", 0.6667, 0.1667, 0.3405], ["H", 0.8333, 0.5, 0.3405], ["H", 0.0, 0.8333, 0.3405], ["H", 1.0, 0.3333, 0.3405], ["Ga", 0.0015, 0.5013, 0.0029], ["Ga", 0.1721, 0.8372, 0.9987], ["Ga", 0.01, 0.01, 0.9998], ["Ga", 0.1643, 0.336, 0.0019], ["Ga", 0.3357, 0.6695, 0.9973], ["Ga", 0.3356, 0.1802, 0.9977], ["Ga", 0.5038, 0.511, 0.9992], ["Ga", 0.6749, 0.8369, 0.0005], ["Ga", 0.5027, 0.0014, 0.9982], ["Ga", 0.6631, 0.3298, 0.9993], ["Ga", 0.8383, 0.6727, 0.0025], ["Ga", 0.8354, 0.1689, 0.0016], ["N", 0.171, 0.6709, 0.0134], ["N", 0.3362, 0.0087, 0.011], ["N", 0.172, 0.1739, 0.0148], ["N", 0.3342, 0.5044, 0.0129], ["N", 0.5039, 0.8347, 0.0124], ["N", 0.5029, 0.3423, 0.0124], ["N", 0.6719, 0.6709, 0.0149], ["N", 0.8391, 0.005, 0.0144], ["N", 0.6669, 0.166, 0.0137], ["N", 0.8306, 0.499, 0.0136], ["N", 0.0081, 0.8406, 0.0133], ["N", 0.9981, 0.3352, 0.0154], ["Ga", 0.1684, 0.6679, 0.055], ["Ga", 0.3339, 0.0018, 0.0539], ["Ga", 0.1676, 0.1673, 0.0555], ["Ga", 0.334, 0.5013, 0.0547], ["Ga", 0.5005, 0.8334, 0.0543], ["Ga", 0.5001, 0.3346, 0.0544], ["Ga", 0.6669, 0.667, 0.0558], ["Ga", 0.8343, 0.0004, 0.0554], ["Ga", 0.6664, 0.1662, 0.0551], ["Ga", 0.832, 0.499, 0.0553], ["Ga", 0.0019, 0.8351, 0.0551], ["Ga", 0.9996, 0.333, 0.0563], ["N", 0.0, 0.5, 0.0689], ["N", 0.1667, 0.8333, 0.0689], ["N", 0.0, 0.0, 0.0689], ["N", 0.1667, 0.3333, 0.0689], ["N", 0.3333, 0.6667, 0.0689], ["N", 0.3333, 0.1667, 0.0689], ["N", 0.5, 0.5, 0.0689], ["N", 0.6667, 0.8333, 0.0689], ["N", 0.5, 0.0, 0.0689], ["N", 0.6667, 0.3333, 0.0689], ["N", 0.8333, 0.6667, 0.0689], ["N", 0.8333, 0.1667, 0.0689], ["Ga", 0.0, 0.5, 0.1105], ["Ga", 0.1667, 0.8333, 0.1105], ["Ga", 0.0, 0.0, 0.1105], ["Ga", 0.1667, 0.3333, 0.1105], ["Ga", 0.3333, 0.6667, 0.1105], ["Ga", 0.3333, 0.1667, 0.1105], ["Ga", 0.5, 0.5, 0.1105], ["Ga", 0.6667, 0.8333, 0.1105], ["Ga", 0.5, 0.0, 0.1105], ["Ga", 0.6667, 0.3333, 0.1105], ["Ga", 0.8333, 0.6667, 0.1105], ["Ga", 0.8333, 0.1667, 0.1105], ["N", 0.1667, 0.6667, 0.1241], ["N", 0.3333, 1.0, 0.1241], ["N", 0.1667, 0.1667, 0.1241], ["N", 0.3333, 0.5, 0.1241], ["N", 0.5, 0.8333, 0.1241], ["N", 0.5, 0.3333, 0.1241], ["N", 0.6667, 0.6667, 0.1241], ["N", 0.8333, 1.0, 0.1241], ["N", 0.6667, 0.1667, 0.1241], ["N", 0.8333, 0.5, 0.1241], ["N", 0.0, 0.8333, 0.1241], ["N", 1.0, 0.3333, 0.1241], ["Ga", 0.1667, 0.6667, 0.1657], ["Ga", 0.3333, 1.0, 0.1657], ["Ga", 0.1667, 0.1667, 0.1657], ["Ga", 0.3333, 0.5, 0.1657], ["Ga", 0.5, 0.8333, 0.1657], ["Ga", 0.5, 0.3333, 0.1657], ["Ga", 0.6667, 0.6667, 0.1657], ["Ga", 0.8333, 1.0, 0.1657], ["Ga", 0.6667, 0.1667, 0.1657], ["Ga", 0.8333, 0.5, 0.1657], ["Ga", 0.0, 0.8333, 0.1657], ["Ga", 1.0, 0.3333, 0.1657], ["N", 0.0, 0.5, 0.1793], ["N", 0.1667, 0.8333, 0.1793], ["N", 0.0, 0.0, 0.1793], ["N", 0.1667, 0.3333, 0.1793], ["N", 0.3333, 0.6667, 0.1793], ["N", 0.3333, 0.1667, 0.1793], ["N", 0.5, 0.5, 0.1793], ["N", 0.6667, 0.8333, 0.1793], ["N", 0.5, 0.0, 0.1793], ["N", 0.6667, 0.3333, 0.1793], ["N", 0.8333, 0.6667, 0.1793], ["N", 0.8333, 0.1667, 0.1793], ["Ga", 0.0, 0.5, 0.221], ["Ga", 0.1667, 0.8333, 0.221], ["Ga", 0.0, 0.0, 0.221], ["Ga", 0.1667, 0.3333, 0.221], ["Ga", 0.3333, 0.6667, 0.221], ["Ga", 0.3333, 0.1667, 0.221], ["Ga", 0.5, 0.5, 0.221], ["Ga", 0.6667, 0.8333, 0.221], ["Ga", 0.5, 0.0, 0.221], ["Ga", 0.6667, 0.3333, 0.221], ["Ga", 0.8333, 0.6667, 0.221], ["Ga", 0.8333, 0.1667, 0.221], ["N", 0.1667, 0.6667, 0.2346], ["N", 0.3333, 1.0, 0.2346], ["N", 0.1667, 0.1667, 0.2346], ["N", 0.3333, 0.5, 0.2346], ["N", 0.5, 0.8333, 0.2346], ["N", 0.5, 0.3333, 0.2346], ["N", 0.6667, 0.6667, 0.2346], ["N", 0.8333, 1.0, 0.2346], ["N", 0.6667, 0.1667, 0.2346], ["N", 0.8333, 0.5, 0.2346], ["N", 0.0, 0.8333, 0.2346], ["N", 1.0, 0.3333, 0.2346], ["H", 0.3333, 1.0, 0.2563], ["H", 0.1667, 0.1667, 0.2563], ["H", 0.3333, 0.5, 0.2563], ["H", 0.5, 0.8333, 0.2563], ["H", 0.6667, 0.6667, 0.2563], ["H", 0.6667, 0.1667, 0.2563], ["H", 0.8333, 0.5, 0.2563], ["H", 0.0, 0.8333, 0.2563], ["H", 1.0, 0.3333, 0.2563], ["Al", 0.4415, 0.6286, 0.9342], ["Nb", 0.8781, 0.5201, 0.7197], ["O", 0.8434, 0.1004, 0.727], ["O", 0.1427, 0.4964, 0.6768], ["Al", 0.7037, 0.6798, 0.9455], ["Nb", 0.9723, 0.3128, 0.6633], ["O", 0.0171, 0.4869, 0.8688], ["O", 0.6315, 0.8529, 0.7994], ["O", 0.825, 0.5609, 0.8692], ["Nb", 0.8904, 0.9811, 0.7043], ["O", 0.6829, 0.5317, 0.9242], ["Nb", 0.594, 0.1544, 0.9303], ["O", 0.807, 0.3238, 0.9228], ["O", 0.9471, 0.6002, 0.9149], ["O", 0.6226, 0.7212, 0.9158], ["O", 0.3514, 0.868, 0.7944], ["O", 0.8241, 0.5514, 0.6829], ["O", 0.4885, 0.9822, 0.9592], ["Nb", 0.1903, 0.6933, 0.8065], ["O", 0.6639, 0.0405, 0.9131], ["Al", 0.3602, 0.9247, 0.7568], ["O", 0.1913, 0.7574, 0.9011], ["O", 0.1266, 0.3426, 0.9637], ["O", 0.4378, 0.3374, 0.7413], ["O", 0.1441, 0.2899, 0.6366], ["O", 0.5157, 0.9399, 0.7407], ["O", 0.1182, 0.7242, 0.8406], ["O", 0.3132, 0.7033, 0.633], ["O", 0.0137, 0.9859, 0.6341], ["Nb", 0.3305, 0.8377, 0.9297], ["O", 0.3505, 0.0299, 0.6862], ["O", 0.084, 0.0817, 0.8421], ["O", 0.612, 0.797, 0.6384], ["O", 0.2397, 0.4257, 0.8519], ["Al", 0.4099, 0.4176, 0.7121], ["O", 0.8217, 0.7624, 0.7817], ["O", 0.6115, 0.2636, 0.9623], ["O", 0.5333, 0.5003, 0.6347], ["O", 0.7344, 0.4505, 0.7437], ["Nb", 0.2128, 0.2778, 0.9358], ["O", 0.5798, 0.0859, 0.8164], ["O", 0.3012, 0.4834, 0.7242], ["Nb", 0.2331, 0.6017, 0.7184], ["O", 0.3167, 0.1648, 0.6366], ["O", 0.5721, 0.9047, 0.8605], ["Nb", 0.9808, 0.0197, 0.8778], ["O", 0.5813, 0.2678, 0.9004], ["O", 0.8585, 0.9861, 0.9132], ["O", 0.6188, 0.0782, 0.68], ["O", 0.6448, 0.2149, 0.7299], ["Nb", 0.6601, 0.0661, 0.7197], ["Al", 0.6323, 0.7001, 0.7867], ["Al", 0.4968, 0.1711, 0.8018], ["O", 0.2094, 0.9163, 0.7398], ["O", 0.7394, 0.8523, 0.963], ["Al", 0.9544, 0.8265, 0.6539], ["O", 0.1598, 0.7953, 0.9586], ["O", 0.8558, 0.6809, 0.9626], ["O", 0.1062, 0.002, 0.7846], ["O", 0.3433, 0.4514, 0.9217], ["Nb", 0.0799, 0.3678, 0.8748], ["O", 0.5546, 0.5922, 0.7581], ["O", 0.3638, 0.708, 0.8294], ["Nb", 0.7501, 0.4479, 0.9023], ["O", 0.4908, 0.5607, 0.8088], ["O", 0.1793, 0.524, 0.8005], ["Nb", 0.6581, 0.8877, 0.8946], ["O", 0.0604, 0.7154, 0.7836], ["O", 0.4109, 0.7068, 0.6881], ["O", 0.0392, 0.504, 0.7293], ["O", 0.0999, 0.7826, 0.6374], ["O", 0.2854, 0.2798, 0.6876], ["O", 0.0684, 0.3502, 0.9154], ["Nb", 0.175, 0.1613, 0.6602], ["Al", 0.9918, 0.6511, 0.9497], ["O", 0.8468, 0.167, 0.9609], ["Nb", 0.1602, 0.6547, 0.6546], ["Al", 0.5605, 0.2858, 0.7512], ["Nb", 0.582, 0.7387, 0.6766], ["O", 0.0176, 0.8583, 0.8794], ["O", 0.5347, 0.5878, 0.9628], ["Al", 0.4623, 0.4333, 0.7777], ["O", 0.5477, 0.3194, 0.6829], ["O", 0.5586, 0.3433, 0.7886], ["Al", 0.1921, 0.9072, 0.7032], ["O", 0.4471, 0.108, 0.7669], ["O", 0.3177, 0.2346, 0.9605], ["O", 0.8487, 0.2035, 0.6349], ["O", 0.0827, 0.9561, 0.6827], ["O", 0.0283, 0.0548, 0.9617], ["O", 0.9853, 0.4956, 0.9632], ["O", 0.9514, 0.1843, 0.8666], ["Nb", 0.6542, 0.4791, 0.66], ["O", 0.9609, 0.9416, 0.735], ["O", 0.0099, 0.4894, 0.6348], ["Nb", 0.5039, 0.1383, 0.6644], ["Nb", 0.9916, 0.8248, 0.7643], ["O", 0.8661, 0.3337, 0.6884], ["Al", 0.3246, 0.5265, 0.8211], ["Nb", 0.524, 0.897, 0.8218], ["O", 0.3503, 0.1291, 0.8231], ["Nb", 0.2025, 0.1432, 0.8108], ["O", 0.1741, 0.7417, 0.6912], ["O", 0.288, 0.7258, 0.747], ["O", 0.7947, 0.8951, 0.8665], ["O", 0.6774, 0.8879, 0.7031], ["O", 0.4769, 0.0358, 0.6317], ["O", 0.4035, 0.0155, 0.9148], ["Al", 0.9565, 0.3408, 0.9438], ["O", 0.5521, 0.555, 0.689], ["O", 0.9527, 0.7061, 0.7304], ["O", 0.819, 0.8214, 0.6776], ["O", 0.8203, 0.6663, 0.6359], ["Al", 0.866, 0.0191, 0.9496], ["O", 0.44, 0.7719, 0.9109], ["O", 0.3425, 0.6815, 0.9578], ["O", 0.9941, 0.1513, 0.6799], ["Nb", 0.0262, 0.6937, 0.8766], ["O", 0.283, 0.3242, 0.7953], ["O", 0.1341, 0.1514, 0.9038], ["O", 0.6522, 0.3313, 0.6362]]}, "structure_after_r2scan": {"lattice_angstrom": [[9.567, 5.524, 0.0], [-9.567, 5.524, 0.0], [0.0, 0.0, 47.018]], "sites_fractional": [["Ga", 0.9941, 0.4934, 0.595], ["Ga", 0.1552, 0.8265, 0.5976], ["Ga", 0.9972, 0.9972, 0.596], ["Ga", 0.1626, 0.3266, 0.5977], ["Ga", 0.3311, 0.6688, 0.5957], ["Ga", 0.329, 0.1618, 0.596], ["Ga", 0.501, 0.4969, 0.597], ["Ga", 0.6584, 0.8255, 0.6], ["Ga", 0.4978, 0.0036, 0.5978], ["Ga", 0.666, 0.3311, 0.5946], ["Ga", 0.8285, 0.6636, 0.5963], ["Ga", 0.831, 0.1655, 0.5967], ["N", 0.1613, 0.6639, 0.5827], ["N", 0.3252, 0.9922, 0.584], ["N", 0.1636, 0.1641, 0.5823], ["N", 0.3311, 0.4981, 0.5852], ["N", 0.4994, 0.8363, 0.5843], ["N", 0.4963, 0.3278, 0.5827], ["N", 0.6628, 0.666, 0.583], ["N", 0.8262, 0.9942, 0.585], ["N", 0.666, 0.1649, 0.5825], ["N", 0.8327, 0.5002, 0.5818], ["N", 0.9949, 0.8299, 0.5824], ["N", 0.9996, 0.3296, 0.5826], ["Ga", 0.1658, 0.6669, 0.5414], ["Ga", 0.332, 0.9985, 0.542], ["Ga", 0.1662, 0.1665, 0.5414], ["Ga", 0.3329, 0.4993, 0.5423], ["Ga", 0.5011, 0.8347, 0.5422], ["Ga", 0.4995, 0.3327, 0.5414], ["Ga", 0.6665, 0.6674, 0.5418], ["Ga", 0.8317, 0.9985, 0.5425], ["Ga", 0.6668, 0.1663, 0.5414], ["Ga", 0.8337, 0.5008, 0.541], ["Ga", 0.9996, 0.8327, 0.5414], ["Ga", 0.0003, 0.3327, 0.5414], ["N", 0.0, 0.5, 0.5279], ["N", 0.1667, 0.8333, 0.5279], ["N", 0.0, 0.0, 0.5279], ["N", 0.1667, 0.3333, 0.5279], ["N", 0.3333, 0.6667, 0.5279], ["N", 0.3333, 0.1667, 0.5279], ["N", 0.5, 0.5, 0.5279], ["N", 0.6667, 0.8333, 0.5279], ["N", 0.5, 0.0, 0.5279], ["N", 0.6667, 0.3333, 0.5279], ["N", 0.8333, 0.6667, 0.5279], ["N", 0.8333, 0.1667, 0.5279], ["Ga", 0.0, 0.5, 0.4863], ["Ga", 0.1667, 0.8333, 0.4863], ["Ga", 0.0, 0.0, 0.4863], ["Ga", 0.1667, 0.3333, 0.4863], ["Ga", 0.3333, 0.6667, 0.4863], ["Ga", 0.3333, 0.1667, 0.4863], ["Ga", 0.5, 0.5, 0.4863], ["Ga", 0.6667, 0.8333, 0.4863], ["Ga", 0.5, 0.0, 0.4863], ["Ga", 0.6667, 0.3333, 0.4863], ["Ga", 0.8333, 0.6667, 0.4863], ["Ga", 0.8333, 0.1667, 0.4863], ["N", 0.1667, 0.6667, 0.4727], ["N", 0.3333, 1.0, 0.4727], ["N", 0.1667, 0.1667, 0.4727], ["N", 0.3333, 0.5, 0.4727], ["N", 0.5, 0.8333, 0.4727], ["N", 0.5, 0.3333, 0.4727], ["N", 0.6667, 0.6667, 0.4727], ["N", 0.8333, 1.0, 0.4727], ["N", 0.6667, 0.1667, 0.4727], ["N", 0.8333, 0.5, 0.4727], ["N", 0.0, 0.8333, 0.4727], ["N", 1.0, 0.3333, 0.4727], ["Ga", 0.1667, 0.6667, 0.431], ["Ga", 0.3333, 1.0, 0.431], ["Ga", 0.1667, 0.1667, 0.431], ["Ga", 0.3333, 0.5, 0.431], ["Ga", 0.5, 0.8333, 0.431], ["Ga", 0.5, 0.3333, 0.431], ["Ga", 0.6667, 0.6667, 0.431], ["Ga", 0.8333, 1.0, 0.431], ["Ga", 0.6667, 0.1667, 0.431], ["Ga", 0.8333, 0.5, 0.431], ["Ga", 0.0, 0.8333, 0.431], ["Ga", 1.0, 0.3333, 0.431], ["N", 0.0, 0.5, 0.4174], ["N", 0.1667, 0.8333, 0.4174], ["N", 0.0, 0.0, 0.4174], ["N", 0.1667, 0.3333, 0.4174], ["N", 0.3333, 0.6667, 0.4174], ["N", 0.3333, 0.1667, 0.4174], ["N", 0.5, 0.5, 0.4174], ["N", 0.6667, 0.8333, 0.4174], ["N", 0.5, 0.0, 0.4174], ["N", 0.6667, 0.3333, 0.4174], ["N", 0.8333, 0.6667, 0.4174], ["N", 0.8333, 0.1667, 0.4174], ["Ga", 0.0, 0.5, 0.3758], ["Ga", 0.1667, 0.8333, 0.3758], ["Ga", 0.0, 0.0, 0.3758], ["Ga", 0.1667, 0.3333, 0.3758], ["Ga", 0.3333, 0.6667, 0.3758], ["Ga", 0.3333, 0.1667, 0.3758], ["Ga", 0.5, 0.5, 0.3758], ["Ga", 0.6667, 0.8333, 0.3758], ["Ga", 0.5, 0.0, 0.3758], ["Ga", 0.6667, 0.3333, 0.3758], ["Ga", 0.8333, 0.6667, 0.3758], ["Ga", 0.8333, 0.1667, 0.3758], ["N", 0.1667, 0.6667, 0.3622], ["N", 0.3333, 1.0, 0.3622], ["N", 0.1667, 0.1667, 0.3622], ["N", 0.3333, 0.5, 0.3622], ["N", 0.5, 0.8333, 0.3622], ["N", 0.5, 0.3333, 0.3622], ["N", 0.6667, 0.6667, 0.3622], ["N", 0.8333, 1.0, 0.3622], ["N", 0.6667, 0.1667, 0.3622], ["N", 0.8333, 0.5, 0.3622], ["N", 0.0, 0.8333, 0.3622], ["N", 1.0, 0.3333, 0.3622], ["H", 0.3333, 1.0, 0.3405], ["H", 0.1667, 0.1667, 0.3405], ["H", 0.3333, 0.5, 0.3405], ["H", 0.5, 0.8333, 0.3405], ["H", 0.6667, 0.6667, 0.3405], ["H", 0.6667, 0.1667, 0.3405], ["H", 0.8333, 0.5, 0.3405], ["H", 0.0, 0.8333, 0.3405], ["H", 1.0, 0.3333, 0.3405], ["Ga", 0.0022, 0.4994, 0.0029], ["Ga", 0.1723, 0.8351, 0.9986], ["Ga", 0.0103, 0.009, 0.9996], ["Ga", 0.165, 0.3347, 0.002], ["Ga", 0.3366, 0.6681, 0.9975], ["Ga", 0.3357, 0.1784, 0.9978], ["Ga", 0.5044, 0.509, 0.9992], ["Ga", 0.6754, 0.835, 0.0003], ["Ga", 0.5032, 0.0003, 0.9984], ["Ga", 0.6639, 0.3281, 0.9992], ["Ga", 0.8389, 0.6709, 0.0024], ["Ga", 0.8354, 0.1666, 0.0016], ["N", 0.1717, 0.6692, 0.0135], ["N", 0.3364, 0.007, 0.011], ["N", 0.1723, 0.1726, 0.0149], ["N", 0.3353, 0.503, 0.013], ["N", 0.5048, 0.8336, 0.0125], ["N", 0.5036, 0.3404, 0.0125], ["N", 0.6726, 0.6694, 0.0148], ["N", 0.8394, 0.003, 0.0144], ["N", 0.6676, 0.1646, 0.0138], ["N", 0.8315, 0.4978, 0.0136], ["N", 0.0085, 0.8394, 0.0131], ["N", 0.9984, 0.3333, 0.0155], ["Ga", 0.1685, 0.6678, 0.055], ["Ga", 0.3337, 0.0015, 0.0539], ["Ga", 0.1675, 0.1671, 0.0555], ["Ga", 0.334, 0.5011, 0.0547], ["Ga", 0.5006, 0.8333, 0.0543], ["Ga", 0.5001, 0.3344, 0.0544], ["Ga", 0.667, 0.667, 0.0557], ["Ga", 0.8342, 0.0002, 0.0554], ["Ga", 0.6665, 0.166, 0.0551], ["Ga", 0.832, 0.4989, 0.0553], ["Ga", 0.002, 0.8351, 0.0549], ["Ga", 0.9996, 0.3328, 0.0563], ["N", 0.0, 0.5, 0.0689], ["N", 0.1667, 0.8333, 0.0689], ["N", 0.0, 0.0, 0.0689], ["N", 0.1667, 0.3333, 0.0689], ["N", 0.3333, 0.6667, 0.0689], ["N", 0.3333, 0.1667, 0.0689], ["N", 0.5, 0.5, 0.0689], ["N", 0.6667, 0.8333, 0.0689], ["N", 0.5, 0.0, 0.0689], ["N", 0.6667, 0.3333, 0.0689], ["N", 0.8333, 0.6667, 0.0689], ["N", 0.8333, 0.1667, 0.0689], ["Ga", 0.0, 0.5, 0.1105], ["Ga", 0.1667, 0.8333, 0.1105], ["Ga", 0.0, 0.0, 0.1105], ["Ga", 0.1667, 0.3333, 0.1105], ["Ga", 0.3333, 0.6667, 0.1105], ["Ga", 0.3333, 0.1667, 0.1105], ["Ga", 0.5, 0.5, 0.1105], ["Ga", 0.6667, 0.8333, 0.1105], ["Ga", 0.5, 0.0, 0.1105], ["Ga", 0.6667, 0.3333, 0.1105], ["Ga", 0.8333, 0.6667, 0.1105], ["Ga", 0.8333, 0.1667, 0.1105], ["N", 0.1667, 0.6667, 0.1241], ["N", 0.3333, 1.0, 0.1241], ["N", 0.1667, 0.1667, 0.1241], ["N", 0.3333, 0.5, 0.1241], ["N", 0.5, 0.8333, 0.1241], ["N", 0.5, 0.3333, 0.1241], ["N", 0.6667, 0.6667, 0.1241], ["N", 0.8333, 1.0, 0.1241], ["N", 0.6667, 0.1667, 0.1241], ["N", 0.8333, 0.5, 0.1241], ["N", 0.0, 0.8333, 0.1241], ["N", 1.0, 0.3333, 0.1241], ["Ga", 0.1667, 0.6667, 0.1657], ["Ga", 0.3333, 1.0, 0.1657], ["Ga", 0.1667, 0.1667, 0.1657], ["Ga", 0.3333, 0.5, 0.1657], ["Ga", 0.5, 0.8333, 0.1657], ["Ga", 0.5, 0.3333, 0.1657], ["Ga", 0.6667, 0.6667, 0.1657], ["Ga", 0.8333, 1.0, 0.1657], ["Ga", 0.6667, 0.1667, 0.1657], ["Ga", 0.8333, 0.5, 0.1657], ["Ga", 0.0, 0.8333, 0.1657], ["Ga", 1.0, 0.3333, 0.1657], ["N", 0.0, 0.5, 0.1793], ["N", 0.1667, 0.8333, 0.1793], ["N", 0.0, 0.0, 0.1793], ["N", 0.1667, 0.3333, 0.1793], ["N", 0.3333, 0.6667, 0.1793], ["N", 0.3333, 0.1667, 0.1793], ["N", 0.5, 0.5, 0.1793], ["N", 0.6667, 0.8333, 0.1793], ["N", 0.5, 0.0, 0.1793], ["N", 0.6667, 0.3333, 0.1793], ["N", 0.8333, 0.6667, 0.1793], ["N", 0.8333, 0.1667, 0.1793], ["Ga", 0.0, 0.5, 0.221], ["Ga", 0.1667, 0.8333, 0.221], ["Ga", 0.0, 0.0, 0.221], ["Ga", 0.1667, 0.3333, 0.221], ["Ga", 0.3333, 0.6667, 0.221], ["Ga", 0.3333, 0.1667, 0.221], ["Ga", 0.5, 0.5, 0.221], ["Ga", 0.6667, 0.8333, 0.221], ["Ga", 0.5, 0.0, 0.221], ["Ga", 0.6667, 0.3333, 0.221], ["Ga", 0.8333, 0.6667, 0.221], ["Ga", 0.8333, 0.1667, 0.221], ["N", 0.1667, 0.6667, 0.2346], ["N", 0.3333, 1.0, 0.2346], ["N", 0.1667, 0.1667, 0.2346], ["N", 0.3333, 0.5, 0.2346], ["N", 0.5, 0.8333, 0.2346], ["N", 0.5, 0.3333, 0.2346], ["N", 0.6667, 0.6667, 0.2346], ["N", 0.8333, 1.0, 0.2346], ["N", 0.6667, 0.1667, 0.2346], ["N", 0.8333, 0.5, 0.2346], ["N", 0.0, 0.8333, 0.2346], ["N", 1.0, 0.3333, 0.2346], ["H", 0.3333, 1.0, 0.2563], ["H", 0.1667, 0.1667, 0.2563], ["H", 0.3333, 0.5, 0.2563], ["H", 0.5, 0.8333, 0.2563], ["H", 0.6667, 0.6667, 0.2563], ["H", 0.6667, 0.1667, 0.2563], ["H", 0.8333, 0.5, 0.2563], ["H", 0.0, 0.8333, 0.2563], ["H", 1.0, 0.3333, 0.2563], ["Al", 0.4434, 0.6254, 0.9342], ["Nb", 0.882, 0.4897, 0.7184], ["O", 0.8466, 0.0933, 0.7272], ["O", 0.1436, 0.4876, 0.6763], ["Al", 0.705, 0.6735, 0.9451], ["Nb", 0.9741, 0.3005, 0.6634], ["O", 0.0272, 0.4808, 0.8699], ["O", 0.6353, 0.8302, 0.801], ["O", 0.8307, 0.553, 0.8685], ["Nb", 0.8956, 0.9682, 0.7059], ["O", 0.6853, 0.5259, 0.9236], ["Nb", 0.5998, 0.1504, 0.9306], ["O", 0.8089, 0.3177, 0.9228], ["O", 0.9475, 0.593, 0.9149], ["O", 0.6246, 0.715, 0.9156], ["O", 0.3559, 0.8492, 0.7945], ["O", 0.8309, 0.5435, 0.6834], ["O", 0.4913, 0.9798, 0.9595], ["Nb", 0.1962, 0.6785, 0.808], ["O", 0.6676, 0.0326, 0.9142], ["Al", 0.3601, 0.901, 0.7567], ["O", 0.1924, 0.7489, 0.9023], ["O", 0.1264, 0.3391, 0.964], ["O", 0.4477, 0.3233, 0.7381], ["O", 0.1415, 0.2867, 0.6371], ["O", 0.5339, 0.9264, 0.7468], ["O", 0.1278, 0.7188, 0.8417], ["O", 0.3131, 0.7025, 0.6339], ["O", 0.0125, 0.9835, 0.6345], ["Nb", 0.3343, 0.8338, 0.9298], ["O", 0.3385, 0.0056, 0.6848], ["O", 0.0988, 0.078, 0.8428], ["O", 0.6141, 0.7875, 0.6389], ["O", 0.2497, 0.4167, 0.854], ["Al", 0.4171, 0.4083, 0.7104], ["O", 0.8212, 0.735, 0.7849], ["O", 0.6156, 0.2614, 0.9623], ["O", 0.5378, 0.4927, 0.6346], ["O", 0.7404, 0.3748, 0.741], ["Nb", 0.2115, 0.2728, 0.9358], ["O", 0.5915, 0.0732, 0.8139], ["O", 0.3074, 0.4696, 0.724], ["Nb", 0.2418, 0.5877, 0.7169], ["O", 0.304, 0.1584, 0.6348], ["O", 0.5815, 0.904, 0.8605], ["Nb", 0.9879, 0.0139, 0.8769], ["O", 0.5845, 0.2617, 0.9007], ["O", 0.8626, 0.9796, 0.9128], ["O", 0.6069, 0.0062, 0.6799], ["O", 0.581, 0.1547, 0.7165], ["Nb", 0.6562, 0.0304, 0.72], ["Al", 0.6327, 0.6753, 0.7885], ["Al", 0.5048, 0.156, 0.7997], ["O", 0.2069, 0.8937, 0.74], ["O", 0.7403, 0.848, 0.9629], ["Al", 0.9569, 0.825, 0.6538], ["O", 0.1603, 0.7914, 0.9589], ["O", 0.8567, 0.676, 0.9625], ["O", 0.1045, 0.9699, 0.7864], ["O", 0.3403, 0.4477, 0.922], ["Nb", 0.0849, 0.3573, 0.8752], ["O", 0.561, 0.5739, 0.7589], ["O", 0.3728, 0.7004, 0.8318], ["Nb", 0.7525, 0.4415, 0.9018], ["O", 0.4903, 0.5371, 0.8099], ["O", 0.1893, 0.5103, 0.8033], ["Nb", 0.6651, 0.8832, 0.8944], ["O", 0.0655, 0.6936, 0.7847], ["O", 0.4139, 0.6982, 0.6887], ["O", 0.0472, 0.4891, 0.7285], ["O", 0.1018, 0.7818, 0.6376], ["O", 0.292, 0.272, 0.6869], ["O", 0.0637, 0.3346, 0.9158], ["Nb", 0.1748, 0.155, 0.6599], ["Al", 0.9935, 0.6464, 0.9494], ["O", 0.8457, 0.1623, 0.9611], ["Nb", 0.1546, 0.6469, 0.6543], ["Al", 0.5533, 0.2512, 0.7468], ["Nb", 0.5873, 0.7321, 0.6772], ["O", 0.0212, 0.8504, 0.8799], ["O", 0.5367, 0.5826, 0.9626], ["Al", 0.4665, 0.4099, 0.776], ["O", 0.5546, 0.3049, 0.6775], ["O", 0.5651, 0.3236, 0.7853], ["Al", 0.1853, 0.8903, 0.7036], ["O", 0.4484, 0.0862, 0.7653], ["O", 0.3167, 0.2306, 0.9608], ["O", 0.8497, 0.1933, 0.6354], ["O", 0.0788, 0.9475, 0.684], ["O", 0.0276, 0.0532, 0.9616], ["O", 0.9857, 0.4909, 0.9634], ["O", 0.9547, 0.1754, 0.866], ["Nb", 0.6704, 0.4753, 0.6572], ["O", 0.9587, 0.9197, 0.7365], ["O", 0.0101, 0.4834, 0.6346], ["Nb", 0.5153, 0.114, 0.6726], ["Nb", 0.9853, 0.7939, 0.7658], ["O", 0.8624, 0.3182, 0.6888], ["Al", 0.3367, 0.5234, 0.8242], ["Nb", 0.5322, 0.8858, 0.8215], ["O", 0.3595, 0.1081, 0.822], ["Nb", 0.2098, 0.1201, 0.8099], ["O", 0.1614, 0.7241, 0.6914], ["O", 0.2988, 0.7156, 0.7449], ["O", 0.801, 0.8873, 0.8663], ["O", 0.6833, 0.8614, 0.7089], ["O", 0.5053, 0.0678, 0.6342], ["O", 0.4087, 0.0104, 0.9145], ["Al", 0.9581, 0.3358, 0.9441], ["O", 0.5564, 0.5508, 0.6888], ["O", 0.9303, 0.6654, 0.7345], ["O", 0.8199, 0.8178, 0.6773], ["O", 0.8256, 0.6695, 0.6355], ["Al", 0.865, 0.0147, 0.949], ["O", 0.444, 0.768, 0.9111], ["O", 0.3452, 0.6783, 0.9581], ["O", 0.9965, 0.1455, 0.681], ["Nb", 0.03, 0.6861, 0.8767], ["O", 0.289, 0.2895, 0.791], ["O", 0.1377, 0.1476, 0.9037], ["O", 0.7083, 0.3715, 0.6323]]}, "definitions": "The barrier for holes is the channel's valence edge less the insulator's, and that for electrons is the insulator's conduction edge less the channel's. By our own rule, the glass's valence edge passes over one filled level for every 20 anions, which in oxides usually puts it 0.2 to 0.7 eV under the highest, and with nitrogen can put it further. Its conduction edge passes over up to as many empty levels that are spread over fewer than ten atoms.", "run_times": ["r²SCAN and HSE06 on the channel's crystal (4 atoms): 11 s on 16 vCPUs (Intel Xeon).", "melt, quench and vibrations of the glass with PET-MAD, 6 runs (105 atoms): 887 to 981 s each on 4 vCPUs (Intel Xeon).", "r²SCAN relaxation of the glass in the DFT code, 6 runs (105 atoms): 125 to 718 s each on 16 vCPUs (AMD EPYC, Intel Xeon).", "levels of the glass in the DFT code, once with HSE06 and twice with dielectric-dependent PBE0, 6 runs (105 atoms): 216 to 379 s each on 16 vCPUs (AMD EPYC).", "melt and quench of the insulator on the channel with PET-MAD, 10 runs (289 atoms): 670 to 1,972 s each on 16 vCPUs (AMD EPYC, Intel Xeon).", "r²SCAN relaxation of the stack in the DFT code, 10 runs (379 atoms): 391 to 1,226 s each on 16 vCPUs (AMD EPYC, Intel Xeon)."]}